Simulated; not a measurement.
{"title": "Diffusion of N through NiSi₂, as an interstitial", "series": ["Light impurities in NiSi₂, between the sites", "N in silicides, between the sites"], "method": "Plane-wave PAW DFT in VASP 6.6.1, in a neutral periodic cell of the ideal crystal, of fixed size, with no spin–orbit coupling. The supercells have no spin, though PBEsol tested the guest's main structures for a moment. The learned potentials PET-MAD-S 1.6 and PET-OMat-S 1.0 proposed structures and shaped the optimiser's steps, and give none of the values. r²SCAN relaxed them with quicker settings: a coarse 2×2×2 k-mesh, a smearing of 0.2 eV, a cutoff of 400 eV, and softer PAW datasets, some with fewer semicore shells. Those also gave the guest's force constants, by central differences with the host held still. Its final energies are single points at 500 eV, with the recommended or harder datasets, on a 4×4×4 mesh in the coarse mesh's density (Harris's energy), extrapolated from a smearing of 0.1 eV to none. For those each structure was given any symmetry that it had within 0.1 Å, and stretched to those datasets' lattice, which was relaxed at 800 eV. r²SCAN+rVV10, PBEsol and RPBE gave single points at those structures on the coarse mesh, stretched to each one's own lattice (for r²SCAN+rVV10 only to first order, by the pressure), and take r²SCAN's correction for the mesh and its force constants. Each relaxed its own gases and elements.", "search": "Between them the potentials found 10 forms and tried 70 paths. r²SCAN's runs on those that could matter numbered 7 for single points, 2 for relaxations and 2 for searches for saddles. Each new saddle that converged was followed down to its ends. Twenty random cases were searched again, harder and from another seed but with the same potentials. They gave no path that was over 0.02 eV (1%) lower. The guest may push out a host atom that stays near, but the crystal has no other defect. In a real film, grain boundaries are often much faster than the lattice.", "definitions": "A migration barrier is the highest saddle of the lowest path found on which the guest can travel without end in those directions, over its lowest form. Directions are on the conventional cell's three axes. The diffusivity is a lone interstitial's, from harmonic transition-state theory for each hop found, summed over the crystal's network of them. It counts only the guest's own vibrations, and leaves out the host's, tunnelling, recrossing, expansion, melting and changes of phase. The theory fails where a barrier is under a few kT, and an error of 0.1 eV is 0.75 decades at 400 °C. The activation energy and D₀ are those of the tangent to ln D against 1/kT. The permeability is the interstitials' steady flux times a film's thickness, with 1 bar of each named gas on one side and no guest on the other. It assumes a dilute solution, surfaces in equilibrium with the gases, and that no compound of the guest forms, so under a reactive gas it's only a coefficient, to be scaled down to the guest's real activity. A relaxation volume is the defect's swelling of the crystal at a fixed shape: the rise in the cell's pressure times its volume, over the bulk modulus for an even scaling of the perfect crystal. A free crystal's can differ much where the crystal is anisotropic or its atoms shift under pressure, and a small one even in sign. The strain energy is roughly what the even swelling would release, and hasn't been taken off.", "known_errors": "The main method was set against measurements of B, C, N or O in compounds: 1 of its activation energies was off by 8% (0.17 eV too high). That had too few cases for a verdict. Any other quantity here is unchecked. In tests, a still finer mesh moved barriers by up to 0.04 eV (3%) in eight cases, harder datasets at 600 eV by up to 0.01 eV (1%) in six, and a self-consistent density by as much in five. The fine mesh's own correction can be 0.2 eV (about 10%), so the path that the coarse one chose may not be quite the lowest. The cell's size wasn't tested. Relaxation volumes come from the coarse mesh, and were up to 12% off for five interstitials, and probably about 20% for copper's vacancy, though one doubtful test gave 50%. A hop that seemed to lie well under the highest had only one single point, which can miss its top.", "host": {"name": "NiSi₂", "structure": "fluorite", "space_group": "Fm-3m (225)", "r²SCAN lattice constants, Å": [5.385, 5.385, 5.385], "r²SCAN bulk modulus, under a uniform stretch with no relaxation, GPa": 159, "supercell": "192 sites, about 15 Å or more from their images", "formation energy, eV per atom": {"r²SCAN": -0.35, "r²SCAN+rVV10": -0.36, "PBEsol": -0.45, "RPBE": -0.31}, "r²SCAN mean Bader charges, e": {"Ni": -1.01, "Si": 0.51}}, "traps": "In r²SCAN, the Ni vacancy binds this guest by 1.21 eV. In r²SCAN, the Si vacancy binds this guest by 0.21 eV. Such traps lower the effective diffusivity, but not the steady permeation by interstitials.", "values": {"migration barrier in all three dimensions, eV": {"static": {"r²SCAN": 0.39, "r²SCAN+rVV10": 0.38, "PBEsol": 0.31, "RPBE": 0.28}, "with zero-point energies": {"r²SCAN": 0.35, "r²SCAN+rVV10": 0.35, "PBEsol": 0.28, "RPBE": 0.24}}, "agreement": "r²SCAN, r²SCAN+rVV10, PBEsol and RPBE put the lowest static barrier from 0.28 to 0.39 eV, a spread of 28% of r²SCAN's value.", "diffusivity": {"log₁₀ D, with D in m²/s": {"100 °C": {"r²SCAN": -11.0, "r²SCAN+rVV10": -11.0, "PBEsol": -10.0, "RPBE": -9.6}, "400 °C": {"r²SCAN": -8.9, "r²SCAN+rVV10": -8.8, "PBEsol": -8.3, "RPBE": -8.3}, "800 °C": {"r²SCAN": -8.1, "r²SCAN+rVV10": -8.1, "PBEsol": -7.7, "RPBE": -7.9}}, "activation energy at 400 °C, eV": {"r²SCAN": 0.32, "r²SCAN+rVV10": 0.32, "PBEsol": 0.26, "RPBE": 0.18}, "log₁₀ D₀ at 400 °C, with D₀ in m²/s": {"r²SCAN": -6.5, "r²SCAN+rVV10": -6.4, "PBEsol": -6.3, "RPBE": -7.0}}, "log₁₀ of the permeability, in atoms m⁻¹ s⁻¹": {"under N₂": {"100 °C": {"r²SCAN": -6.7, "r²SCAN+rVV10": -5.6, "PBEsol": -4.0, "RPBE": -9.1}, "400 °C": {"r²SCAN": 4.8, "r²SCAN+rVV10": 5.4, "PBEsol": 6.3, "RPBE": 3.2}, "800 °C": {"r²SCAN": 10.0, "r²SCAN+rVV10": 10.4, "PBEsol": 11.0, "RPBE": 8.9}}, "under NH₃ and H₂": {"100 °C": {"r²SCAN": -10.0, "r²SCAN+rVV10": -8.9, "PBEsol": -10.5, "RPBE": -10.2}, "400 °C": {"r²SCAN": 5.5, "r²SCAN+rVV10": 6.2, "PBEsol": 5.3, "RPBE": 5.2}, "800 °C": {"r²SCAN": 12.7, "r²SCAN+rVV10": 13.1, "PBEsol": 12.6, "RPBE": 12.4}}}}, "the lowest form, in r²SCAN": {"form": "The guest lies 1.4 Å from the nearest site, which is one of Si.", "guest's nearest atoms' distances, Å": {"Si": [1.67, 1.67], "Ni": [1.85]}, "guest's Bader charge, e": -2.0, "guest's Bader volume, Å³": 12.3, "quanta of the guest's vibrations, meV": [15, 92, 118], "relaxation volume, Å³": 12.1, "strain energy of the fixed cell, eV": 0.03, "atoms around the guest (x y z from it, Å)": "Si 0.54 0.54 1.49; Si 0.54 0.54 -1.49; Ni -1.31 -1.31 0.00; Ni 1.86 1.86 0.00; Si 0.20 -2.47 -1.37; Si -2.47 0.20 -1.37; Si 0.20 -2.47 1.37; Si -2.47 0.20 1.37; Ni -1.07 1.60 2.69; Ni 1.60 -1.07 2.69; Ni 1.60 -1.07 -2.69; Ni -1.07 1.60 -2.69; Si 3.02 0.32 1.35; Si 0.32 3.02 1.35; Si 3.02 0.32 -1.35; Si 0.32 3.02 -1.35"}, "the highest saddle for travel in all three dimensions, in r²SCAN": {"on a hop in which": "the guest moves 0.76 Å, an atom of Si moves 0.75 Å and an atom of Si moves 0.75 Å", "form": "The guest lies 1.37 Å from the nearest site, which is one of Si.", "guest's nearest atoms' distances, Å": {"Si": [1.65, 1.65], "Ni": [2.09, 2.09]}, "guest's Bader charge, e": -2.06, "guest's Bader volume, Å³": 12.2, "quanta of the guest's vibrations across the path, meV": [22, 131], "relaxation volume, Å³": 12.0, "strain energy of the fixed cell, eV": 0.03, "atoms around the guest (x y z from it, Å)": "Si 0.33 -0.04 1.62; Si 0.04 -0.33 -1.62; Ni -1.29 -1.65 -0.03; Ni 1.65 1.29 0.03; Si 0.21 2.53 -1.38; Si -2.53 -0.21 1.38; Si -2.56 -0.22 -1.40; Si 0.22 2.56 1.40; Si 2.89 -0.16 -1.35; Si 0.16 -2.89 1.35; Ni -1.16 1.16 2.75; Ni -1.16 1.16 -2.75; Si 0.17 -2.92 -1.36; Si 2.92 -0.17 1.36; Ni 1.53 -1.54 2.70; Ni 1.54 -1.53 -2.70"}, "path": {"about": "These hops can be repeated without end, with any steps between forms that differ by under 0.35 Å, which are taken to have no barrier and aren't listed. Energies here are r²SCAN's with the quicker settings, which can be 0.1 eV or more off, over form A, which is the lowest. A form with no energy wasn't fully relaxed in DFT, and its shape may be a learned potential's.", "forms": {"A": {"energy, eV": 0.0, "form": "The guest lies 1.4 Å from the nearest site, which is one of Si.", "guest's nearest atoms' distances, Å": {"Si": [1.67, 1.67], "Ni": [1.85]}}, "B": {"energy, eV": 0.15, "form": "The guest lies 1.32 Å from the nearest site, which is one of Si.", "guest's nearest atoms' distances, Å": {"Si": [1.72, 1.8, 1.88], "Ni": [1.92]}}}, "hops": [{"from": "A", "to": "B", "in which": "the guest moves 0.77 Å", "top, eV": 0.18}, {"from": "B", "to": "A", "in which": "the guest moves 0.77 Å", "top, eV": 0.18}, {"from": "A", "to": "A", "in which": "the guest moves 0.76 Å, an atom of Si moves 0.75 Å and an atom of Si moves 0.75 Å", "top, eV": 0.4}]}, "run_times": ["a perfect crystal, relaxed in r²SCAN in VASP, 4 runs (1 to 3 atoms): 63 to 167 s each on 32 vCPUs (AMD EPYC, Intel Xeon).", "a perfect crystal, relaxed in PBEsol in VASP, 3 runs (1 to 3 atoms): 35 to 43 s each on 32 vCPUs (AMD EPYC, Intel Xeon).", "a perfect crystal, relaxed in RPBE in VASP, 3 runs (1 to 3 atoms): 33 to 74 s each on 32 vCPUs (AMD EPYC, Intel Xeon).", "a perfect crystal, relaxed in r²SCAN+rVV10 in VASP, 3 runs (1 to 3 atoms): 77 to 194 s each on 32 vCPUs (AMD EPYC, Intel Xeon).", "a reference gas, relaxed in r²SCAN in VASP, with its vibrations, 3 runs (2 to 4 atoms): 197 to 542 s each on 16 vCPUs (AMD EPYC).", "a reference gas, relaxed in PBEsol in VASP, with its vibrations, 3 runs (2 to 4 atoms): 131 to 211 s each on 16 vCPUs (AMD EPYC).", "a reference gas, relaxed in RPBE in VASP, with its vibrations, 3 runs (2 to 4 atoms): 90 to 210 s each on 16 vCPUs (AMD EPYC).", "a reference gas, relaxed in r²SCAN+rVV10 in VASP, with its vibrations, 3 runs (2 to 4 atoms): 550 to 1,448 s each on 16 vCPUs (AMD EPYC).", "single points in r²SCAN and r²SCAN+rVV10 in VASP, with Bader charges by critic2, and r²SCAN's levels on the fine mesh, 4 runs (192 to 193 atoms): 6,162 to 15,675 s each on 32 vCPUs (AMD EPYC).", "a PBEsol single point in VASP, on the coarse mesh, 4 runs (192 to 193 atoms): 1,522 to 2,893 s each on 16 vCPUs (AMD EPYC, Intel Xeon).", "a RPBE single point in VASP, on the coarse mesh, 4 runs (192 to 193 atoms): 2,487 to 3,889 s each on 16 vCPUs (AMD EPYC, Intel Xeon).", "a search with a learned potential, with no result as it ran out of memory: 51 s on 8 vCPUs (AMD EPYC).", "a search for forms and paths with the learned potential PET-MAD-S 1.6, which only proposes structures (193 atoms): 5,094 s on 32 vCPUs (AMD EPYC).", "a search for forms and paths with the learned potential PET-OMat-S 1.0, which only proposes structures (193 atoms): 1,367 s on 8 vCPUs (AMD EPYC).", "the choice of the next runs, with any further paths from the learned potential PET-MAD-S 1.6, 3 runs: 2 s each on 4 vCPUs (AMD EPYC, Intel Xeon).", "a r²SCAN single point in VASP, to screen a proposed structure, 7 runs (193 atoms): 1,983 to 5,957 s each on 16 vCPUs (AMD EPYC, Intel Xeon).", "a r²SCAN relaxation in VASP, with the guest's force constants, 2 runs (193 atoms): 7,318 to 7,574 s each on 32 vCPUs (AMD EPYC).", "a r²SCAN search for a saddle in VASP, with the guest's force constants and a descent to its ends, 2 runs (193 atoms): 15,806 to 17,205 s each on 32 vCPUs (AMD EPYC).", "PBEsol single points in VASP, with and without spin, 2 runs (193 atoms): 4,395 to 5,010 s each on 16 vCPUs (AMD EPYC)."]}